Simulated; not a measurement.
{"formula": "NbHTe2", "space_group": "R3m", "property": "band gap", "method": {"name": "HSE06, without phonons or spin–orbit coupling, but for the values that name the coupling", "program": "dft", "known_error": "In our tests on 150 semiconductors to which it gave 1 to 4 eV, HSE06 missed the measured gap by 0.3 eV on average, and was up to about 1 eV too narrow in ionic ones."}, "notes": ["HSE06's band edges were sought on its k-mesh, at points where the ground state's bands lie at or near their edges, and where its own levels pointed to a narrower gap. So a place that symmetry doesn't fix is usually taken from those bands, and is only rough.", "The change that spin–orbit coupling makes to the gap is from HSE06 made self-consistent with it.", "In our tests on 16 gaps under 4 eV, HSE06 with the coupling was 0.2 eV narrower than measured on average, and it can be 1 eV narrower in an ionic crystal.", "Coordinates of k are in the reciprocal axes of the conventional cell."], "values": {"band_gap_eV": 1.52, "gap_type": "indirect", "valence_top_at": "zone-boundary point k = (0.5, 0, 0.5)", "conduction_bottom_at": "near k = (0.19, 0.19, 0)", "least_direct_gap_eV": 2.06, "least_direct_gap_at": "near k = (0.19, 0.19, 0)", "band_gap_with_spin_orbit_eV": 1.45, "least_direct_gap_with_spin_orbit_eV": 1.89}, "structure": {"cell": {"a": 3.592, "c": 22.12}, "sites": [["Nb", "3a", 0, 0, 0], ["H", "3a", 0, 0, 0.333], ["Te", "3a", 0, 0, 0.5791], ["Te", "3a", 0, 0, 0.754]], "relaxed_in": "r²SCAN+rVV10", "starting_structure": "a calculated one from the Alexandria database"}, "ground_state": {"method": "r²SCAN+rVV10", "program": "dft", "energy_above_hull_meV_per_atom": 0, "band_gap_eV": 1.17, "band_gap_with_spin_orbit_eV": 1.13, "magnetic_order": "none"}, "run_times": {"this_property": ["HSE06 single point with band energies (4 atoms, 256 k-points, bands at 4 k-points): 20 s on 16 vCPUs (AMD EPYC).", "HSE06 single point with band energies (4 atoms, 49 k-points, bands at 4 k-points): 8 s on 16 vCPUs (Intel Xeon).", "HSE06+SOC single point with band energies (4 atoms, 49 k-points, bands at 4 k-points): 36 s on 16 vCPUs (Intel Xeon).", "Together these used 17 vCPU-minutes."]}}